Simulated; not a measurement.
{"formula": "RbPuSnSe3", "space_group": "P2_1/m", "property": "Bader charges", "method": {"name": "r²SCAN+rVV10, with Bader's analysis of the density", "program": "our DFT code", "known_error": "In our tests on over 100 crystals, our DFT code's and VASP's mean charges of an element differed by 0.01 e in the median, and by about 0.3 e at most, in perchlorates, where our DFT code's match a calculation with all the electrons."}, "notes": ["Sites are numbered by element in the order of the structure's list, and are given only where an element's atoms differ by 0.05 e or more.", "A Bader charge is not an oxidation state: in a salt it's usually smaller, and in an alloy it also counts how the atoms share the space.", "Our own script averages the atoms' charges, and gives any maximum of the density on a bond between two like atoms of a non-metal or metalloid to those atoms.", "The values leave out spin–orbit coupling.", "The remaining notes are on the crystal's structure and ground state.", "A partly filled 5f shell has several states in r²SCAN, and a calculation can end in one that is up to 0.1 eV per atom above the lowest, with another gap and another ranking of the magnetic orders.", "r²SCAN puts the filled 5f levels of plutonium too high and the empty ones too low, so the real gap may be much wider than r²SCAN's.", "The ground state's two gaps alone don't show whether spin–orbit coupling has inverted the bands.", "With spin–orbit coupling a gap in r²SCAN+rVV10 is usually too narrow, unless the bands are inverted, so it needn't be nearer the real one than the gap without.", "r²SCAN+rVV10 can choose the wrong magnetic order, or give one to a crystal that really has none."], "caution": "The crystal's structure or ground state is in some doubt; see the notes after the results.", "structure": {"cell": {"a": 8.769, "b": 4.249, "c": 11.34, "beta": 107.57}, "sites": [["Rb", "2e", 0.2243, 0.25, 0.2639], ["Pu", "2e", 0.6398, 0.25, 0.1535], ["Sn", "2e", 0.1416, 0.25, 0.5591], ["Se", "2e", 0.1135, 0.25, 0.7844], ["Se", "2e", 0.5973, 0.25, 0.8917], ["Se", "2e", 0.6489, 0.25, 0.4165]], "relaxed_in": "r²SCAN+rVV10", "starting_structure": "a calculated one from the Alexandria database"}, "values": {"mean_charges_e": {"Rb": 0.82, "Pu": 1.72, "Sn": 0.71, "Se": -1.09}, "charges_of_unlike_sites_e": {"Se1": -1.08, "Se2": -1.22, "Se3": -0.95}, "mean_basin_volumes_Å3": {"Rb": 29.6, "Pu": 21.6, "Sn": 25.8, "Se": 39.0}}, "ground_state": {"method": "r²SCAN+rVV10", "program": "our DFT code", "energy_above_hull_meV_per_atom": 38, "magnetic_order": "ferromagnetic", "kind_of_order_is_decided_in_this_method": false}, "notes_on_the_results": {"notes": ["The basins leave out 4% of the cell, where the density is under 0.001 electrons per bohr³.", "The remaining notes are on the crystal's structure and ground state.", "The ground state's moments on plutonium are the spins alone, without the orbital moments that spin–orbit coupling brings. The real moments on plutonium, and their order, may be quite different, or they may vanish.", "The magnetic order is undecided, since the lowest states are too close to rank with confidence."]}, "run_times": {"this_property": ["Our DFT code, r²SCAN+rVV10 single point with Bader charges (12 atoms, 120 k-points, spin-polarised): 2.2 min on 16 vCPUs (Intel Xeon)."]}}